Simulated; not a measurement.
{"formula": "BiMg2VO6", "space_group": "Pnma", "property": "orbital make-up of the electronic states", "method": {"name": "r²SCAN, with Löwdin's projections of the states", "program": "our DFT code", "known_error": "In our tests on 61 crystals, our DFT code and VASP agreed within 0.05 eV on a centre and 1 point on a share nine times in ten, but another choice of orbitals often changes a share by 10 to 60% of itself, and typically moves a centre by 0.1 eV, or by 0.3 for an early metal's d and 0.7 for a metal's p."}, "notes": ["Our DFT code projects the states on free atoms' orbitals, made orthogonal by Löwdin's method, and our own script averages over energy, so counts and shares are approximate.", "A shell's centre is the mean energy of the middle 80% of its filled states, over all its element's atoms, and its marks are the means around their 10% and 90% points. Its count includes its share of the bonds, so a formally empty shell has one too.", "What a shell has below the lowest energy that is counted, as in the 2s bands of N, O and F, is left out, so its count can be short.", "Energies are from the valence-band top, and states are counted down to −12 eV, or −17 for Bi 6s. A shell may have gaps between its marks, so its centre is a mean and needn't be a level. Weight in a distant band can pull a mark far out, and the centre too.", "The shares of the highest filled and the lowest empty state are means over any states that are degenerate with them. Those within 0.3 eV can differ, since a flatter band nearby can outweigh that state.", "The rest of the states lies in shells that aren't named, such as most elements' outer s, or in no orbital, as between the atoms. Most metals' empty p shells aren't projected on, so their neighbours' counts and shares take in part of that weight.", "These states are calculated without spin–orbit coupling, which would split Bi 6p.", "The remaining notes are on the crystal's structure and ground state.", "With spin–orbit coupling a gap in r²SCAN is usually too narrow, so it needn't be nearer the real one than the gap without."], "caution": "The crystal's structure or ground state is in some doubt; see the notes after the results.", "structure": {"cell": {"a": 12.247, "b": 5.451, "c": 7.909}, "sites": [["Bi", "4c", 0.0924, 0.25, 0.0121], ["Mg", "4c", 0.4062, 0.25, 0.1871], ["Mg", "4c", 0.4157, 0.25, 0.8014], ["V", "4c", 0.1985, 0.25, 0.4802], ["O", "4c", 0.2587, 0.25, 0.2888], ["O", "4c", 0.2938, 0.25, 0.6341], ["O", "8d", 0.0069, 0.5028, 0.8298], ["O", "8d", 0.1173, 0.5087, 0.4932]], "relaxed_in": "r²SCAN", "starting_structure": "a calculated one from the Materials Project"}, "values": {"filled_shells": {"Bi 6s": {"electrons_per_atom": 1.7, "centre_eV": -7.87, "lower_mark_eV": -9.5, "upper_mark_eV": -0.9}, "Bi 6p": {"electrons_per_atom": 1.4, "centre_eV": -2.84, "lower_mark_eV": -4.3, "upper_mark_eV": -0.6}, "V 3d": {"electrons_per_atom": 3.0, "centre_eV": -3.2, "lower_mark_eV": -4.1, "upper_mark_eV": -1.9}, "O 2p": {"electrons_per_atom": 5.1, "centre_eV": -2.09, "lower_mark_eV": -3.9, "upper_mark_eV": -0.5}}, "shares_within_0.3_eV_of_the_valence_band_top_percent": {"O 2p": 83, "Bi 6s": 8, "Bi 6p": 7, "V 3d": 1, "the rest": 2}, "shares_within_0.3_eV_of_the_conduction_band_bottom_percent": {"V 3d": 65, "O 2p": 24, "Bi 6p": 5, "the rest": 6}, "shares_of_the_highest_filled_state_percent": {"O 2p": 76, "Bi 6s": 13, "Bi 6p": 9, "V 3d": 1, "the rest": 2}, "shares_of_the_lowest_empty_state_percent": {"V 3d": 51, "Bi 6p": 22, "O 2p": 16, "the rest": 11}}, "ground_state": {"method": "r²SCAN", "program": "our DFT code", "energy_above_hull_meV_per_atom": 4, "magnetic_order": "none"}, "notes_on_the_results": {"notes": ["The remaining notes are on the crystal's structure and ground state.", "The ground state's band edges weren't searched for again with spin–orbit coupling, so its gap with that may be too wide.", "Without spin–orbit coupling, a wide gap in r²SCAN of an oxide of Bi is typically within about 10% of the measured edge of absorption."]}, "run_times": {"this_property": ["Our DFT code, r²SCAN single point with density of states (40 atoms, 60 k-points, 350-point k-mesh for the density of states): 2.3 min on 16 vCPUs (AMD EPYC)."]}}